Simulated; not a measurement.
{"formula": "ZrSiS", "space_group": "P4/nmm", "property": "relaxed structure and ground state", "method": {"name": "OFR2", "program": "VASP 6.6.1", "in_general": "The crystal is relaxed with density functional theory in VASP, a plane-wave PAW code, using OFR2, a meta-GGA functional that takes the density's Laplacian in place of the orbitals' kinetic energy, with spin. DFT starts from a learned potential's guess (PET-MAD or PET-OMat) where that lies near the starting structure, and from the starting structure too where the guess goes far. A few collinear magnetic orders are tried wherever a moment survives, and the relaxation keeps the starting symmetry unless such an order lowers it. All this is at 0 K, for perfectly ordered crystals, without zero-point energy, spin–orbit coupling, a Hubbard U or long-range dispersion forces. VASP gives the energies, forces and stresses, and our own optimiser moves the atoms and the cell, with the stress corrected for the finite cutoff. In our tests 14 of 17 magnets with up to four atoms gave a result, for 4 to 38 core-hours each, and most larger ones hadn't after three hours on 16 CPUs. Its stress missed its energy's slope by enough to move the volumes of elemental H, Mn and Fe by 4 to 5%, and its forces on Zr were noisy by up to 0.08 eV/Å. Two elements that it doesn't take here converged in it to energies that seem too low by over 0.1 eV per atom, and a compound could do the same.", "caveats": ["In our tests this functional took one or more elements, which it isn't run on, to energies that seem too low by over 0.1 eV per atom. A compound could do the same."]}, "structure": {"origin_choice": 2, "cell": {"a": 3.542, "c": 8.066}, "sites": [["Zr", "2c", 0.25, 0.25, 0.2696], ["Si", "2a", 0.75, 0.25, 0], ["S", "2c", 0.25, 0.25, 0.6209]], "relaxed_in": "OFR2", "starting_structure": "a measured one from the Crystallography Open Database", "before_relaxation": {"space_group": "P4/nmm", "origin_choice": 2, "cell": {"a": 3.55, "c": 8.07}, "sites": [["Zr", "2c", 0.25, 0.25, 0.271], ["Si", "2a", 0.75, 0.25, 0], ["S", "2c", 0.25, 0.25, 0.622]]}}, "values": {"volume_Å3_per_atom": 16.87, "density_g_per_cm3": 4.97, "formation_energy_eV_per_atom": -1.323, "band_gap_eV": 0.0, "magnetic_order": "none"}, "measured": ["Measured at an unlisted temperature: a = 3.550 Å and c = 8.070 Å (Onken et al., Zeitschrift für anorganische und allgemeine Chemie 333, 267, 1964; COD 1538429). The relaxed volume is 0.5% smaller. In the measured cell, the relaxed fractional coordinates put every atom within 0.02 Å of its measured place."], "notes_on_the_results": {"notes": ["Relaxed ZrSiS: space group P4/nmm, 6 atoms in the primitive cell, 16.87 Å³ per atom, 4.97 g/cm³", "Neighbours: Zr has 5 S (4 at 2.66 and 1 at 2.83 Å), 4 Si at 2.80 Å and 4 Zr at 3.54 Å. Si has 4 Si at 2.50 Å and 4 Zr at 2.80 Å. S has 5 Zr (4 at 2.66 and 1 at 2.83 Å) [SZr₅ square pyramid].", "Formation energy: −1.323 eV per atom, from hcp Zr (space group P6_3/mmc), Si (space group Fd-3m) and orthorhombic S₈ (space group Fddd).", "Magnetism: no moments. No lower state came from starting with parallel spins.", "Band gap (OFR2): none, as the valence and conduction bands overlap, by at least 0.43 eV. The density of states at the Fermi level, averaged over about 0.1 eV, is 0.11 per eV per atom."]}, "run_times": {"this_calculation": ["VASP, OFR2 single point, 4 runs (6 atoms): from 11 min (256 k-points, light settings) to 24 min (256 k-points, spin-polarised, light settings) on 4 vCPUs (AMD EPYC), summing to 73 min.", "The learned potential PET-OMat, finite-difference Hessian to precondition DFT's relaxation, 2 runs (6 atoms): 9 to 11 s each on 4 vCPUs.", "VASP, OFR2 relaxation (6 atoms, 196 k-points, 8 steps): 28 min on 4 vCPUs (AMD EPYC).", "VASP, OFR2 relaxation (6 atoms, 432 k-points, 5 steps): 8.4 min on 16 vCPUs (AMD EPYC).", "VASP, OFR2 single point with band energies (6 atoms, 432 k-points, bands at 481 k-points): 11 min on 16 vCPUs (AMD EPYC).", "Together these used 12 vCPU-hours."]}}